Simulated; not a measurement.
{"formula": "MnGaGe", "space_group": "P4/nmm", "property": "electric field gradients and quadrupole couplings", "method": {"name": "r²SCAN", "program": "dft", "known_error": "In our tests on 74 crystals, none a known magnet or with a U, 83 quadrupole couplings lay typically 10% from the measured ones, but small ones can be far off, and in four salts with nearly degenerate d orbitals Fe's Mössbauer splittings were mostly 1.6 to 3 times too large."}, "notes": ["The gradients are for atoms at rest. Vzz is the tensor's principal value of largest size. A coupling is the size of eQVzz/h, for the isotope's tabulated quadrupole moment Q (Stone, IAEA, INDC(NDS)-0833, 2021).", "The gradients are those of the magnetic state, whose order, uneven filling of the orbitals or slight distortion can give a site a gradient or an asymmetry that the structure's symmetry forbids. Where it makes a site's atoms differ, the largest is given. An NQR line leaves out the hyperfine field of that order, which would split it.", "The remaining notes are on the crystal's structure and ground state.", "r²SCAN can give a metal moments that are too large, or that the real one lacks, and can choose the wrong order.", "r²SCAN's large moments on Mn made several metals' volumes over 5% too large in our tests."], "caution": "Some of these results are doubtful; see the notes after them.", "structure": {"origin_choice": 2, "cell": {"a": 4.055, "c": 5.904}, "sites": [["Mn", "2a", 0.75, 0.25, 0], ["Ga", "2c", 0.25, 0.25, 0.2995], ["Ge", "2c", 0.25, 0.25, 0.7227]], "relaxed_in": "r²SCAN", "starting_structure": "a calculated one from the Materials Project"}, "values": {"sites": {"Mn": {"Vzz_1e21_V_per_m2": -0.82, "asymmetry": 0.0, "isotope": "55Mn", "quadrupole_coupling_size_MHz": 6.55, "highest_NQR_line_MHz": 1.96}, "Ga": {"Vzz_1e21_V_per_m2": -6.27, "asymmetry": 0.0, "Vzz_axis": "along c (towards a neighbouring Ge)", "isotope": "69Ga", "quadrupole_coupling_size_MHz": 25.9, "highest_NQR_line_MHz": 13.0}, "Ge": {"Vzz_1e21_V_per_m2": -6.79, "asymmetry": 0.0, "isotope": "73Ge", "quadrupole_coupling_size_MHz": 32.2, "highest_NQR_line_MHz": 5.36}}}, "ground_state": {"method": "r²SCAN", "program": "dft", "energy_above_hull_meV_per_atom": 41, "magnetic_order": "antiferromagnetic"}, "notes_on_the_results": {"notes": ["By Löwdin's projections, Ga's p orbital along the axis of Vzz holds 0.79 electrons, and the two across it 0.66 each on average. These counts move charge from anions to cations, so they compare only between sites with like neighbours, and to about 0.03 electron. So small an imbalance says little about the gradient.", "At Mn and Ge, a coarser mesh of k-points may change the gradient by up to a quarter, or by 0.04 × 10²¹ V/m² where it is small."]}, "run_times": {"this_property": ["r²SCAN single point with electric field gradients, 2 runs (6 atoms, spin-polarised): 18 s (1,936 k-points) and 81 s (3,920 k-points) on 16 vCPUs (AMD EPYC).", "r²SCAN single point (6 atoms, 864 k-points, spin-polarised): 37 s on 4 vCPUs (AMD EPYC).", "Together these used 29 vCPU-minutes."]}}